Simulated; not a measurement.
{"film": "amorphous InGaZnO₄ of low density (5.53 g/cm³)", "defect": "an oxygen vacancy", "method": "Plane-wave PAW DFT in VASP 6.6.1, with the potentials In_d, Ga_d_GW, Zn, O and H, at 450 eV, in a periodic amorphous cell of about 72 metal atoms, made self-consistent at the one k-point (¼, ¼, ¼). Each run begins with a rough one in PBEsol, which in a charged cell gives a BRMIX warning, as it starts from neutral atoms. Every run is a single point at a structure that r²SCAN relaxed in our DFT code, in a cell that a learned potential had quenched. A defect's structure is a minimum from a search about one site. It needn't be the lowest there, nor its charge the stable one. The cell has one defect for about 100 O, and a uniform background cancels any charge. Its O are matched to the perfect film's by the least movement, which also names any vacant site, and a distance from the defect is from the nearest of that site and its H. The O K edge is the absorption of X-rays by one O's 1s electron, in the dipole approximation, as the mean of three polarisations. The cell is made self-consistent, without spin, with a whole 1s electron or half of one taken from that O and from the cell, in the meta-GGA r²SCAN or LAK. With that density held, the empty levels are found at four special k-points. A line's energy is its level, plus the cost in total energy of the whole hole in the same functional, plus one constant for each method, which puts crystalline ZnO's highest peak at 537.6 eV, the median of seven published spectra, which span 1.1 eV. Lines are Gaussians, 1 eV wide at half height, and there are no vibrations or excitations of a second electron. Everything is for 528 to 548 eV. The edge is where the cross-section first reaches 0.25 Mb, the mean energy is weighted by it, and a peak is a maximum that stands out by 3% of the highest. An initial-state shift is the depth of r²SCAN's 1s level with no hole, less the mean in the perfect cell. For that, the levels of the half of the atoms that lie furthest from the defect are aligned with the perfect cell's. The O is the hydroxyl's, or at a vacancy the one within 4 Å whose level the vacancy changes most, up or down. It's compared with the O at the same site of the perfect film. A film's spectrum would be the mean over all its O. The initial-state shifts aren't corrected for the charged defect's periodic images or background. In, Ga and Zn count as bonded to O within 2.65, 2.35 and 2.5 Å, and to H within 2.45, 2.2 and 2.25, and H to O within 1.3.", "film's_making": "The film is modelled by 8 cubic, periodic and stoichiometric cells of 168 atoms, with no surface and no hydrogen of their own. A learned potential cooled each from a melt, at 10 K/ps from 1,900 to 700 K, in a swollen box that it then released, which left it less dense, with wider voids. r²SCAN relaxed the cells to zero pressure, though a cube keeps a shear stress of about 1 GPa, and aged them: it put a vacancy (neutral, and +2) or a proton at each O, or a hydride beside each metal atom, relaxed, undid that and relaxed again, and kept any form that was over 0.04 eV lower with no O–O or metal–metal bond. A wider search can still find lower ones. A sputtered or ALD film isn't made so, and its structure may differ.", "known_errors": "At three sites in r²SCAN with a whole hole, a 3×3×3 mesh in place of the four k-points changed the cross-section by 1% on average, and moved the edge and peaks by at most 0.1 eV, though a faint peak can come or go. No larger cell was tried, and no second code has repeated a spectrum.", "lab_check": "Six measured peaks of crystalline β-Ga₂O₃, In₂O₃ and Mg(OH)₂ were compared with our nearest ones. On the scale that we had fixed beforehand, from the highest peaks of ZnO and MgO, r²SCAN's with a whole hole were 1.0 eV off on average, or 30% of the peaks' spacing, which misses our bar of 15%. That matched different peaks of MgO, so after seeing the spectra we set the scale here on ZnO alone. On it the miss is 0.5 eV (15%) with a whole hole in either functional, which is no fresh test. Half a hole does as well on the oxides, but gives no separate first peak in the hydroxide. The heights weren't checked, and we found no measured spectrum of a film like these or of a defect.", "series": "O K edges: oxygen vacancies in amorphous InGaZnO₄ of low density (5.53 g/cm³)", "cell": {"name": "cell 7, site 136", "atoms_with_no_defect": "In24 Ga24 Zn24 O96", "side_Å": 13.14, "film's_density_g/cm³": 5.53}, "charge": "+2", "metals_about_the_vacant_site_in_the_perfect_film": "InGaZn", "atoms_within_4_Å_of_the_defect_or_described_below,_by_their_numbers_in_this_cell,_xyz_in_Å": "the vacant site: 0.00 0.00 0.00; O 130: -0.45 -1.56 -0.01; Zn 57: 0.26 1.23 2.01; In 4: -2.16 -0.77 -0.93; O 156: 0.19 2.46 -0.58; Ga 31: 1.45 1.59 -1.69; O 109: 0.73 0.28 -2.76; O 154: -1.12 0.22 2.69; Zn 62: -1.17 -1.78 2.10; O 99: -2.84 1.21 -0.32; O 162: 2.11 0.43 2.23; In 16: 0.89 -2.97 -0.60; O 152: 2.95 1.04 -0.90; O 83: -2.86 -1.40 1.11; Zn 67: -1.79 2.83 -0.79; Zn 54: 3.44 0.21 0.78; O 102: 1.12 2.93 2.13; O 108: 0.58 -2.28 2.98; In 6: -3.21 0.53 2.01; O 128: 2.02 -2.44 -2.21; Ga 32: 1.09 3.75 0.41", "O": "atom 156", "is": "the most changed O within 4 Å", "neighbours_(and_how_many_O_each_metal_has)": "Ga at 1.85 Å (4 O), Ga at 1.89 Å (4 O), Zn at 2.03 Å (4 O)", "from_the_defect_Å": 2.53, "in_the_perfect_film": "Ga at 1.82 Å (4 O), Ga at 1.89 Å (4 O), Zn at 1.97 Å (4 O)", "moved_from_there_Å": 0.36, "initial-state_shift_in_r²SCAN_eV": 1.2, "of_which_the_change_from_the_perfect_film_eV": 0.67, "absorption_in_the_perfect_film": {"cross-section_in_Mb_at_every_0.5_eV_from_528_eV": {"r²SCAN, whole hole": "0.00 0.00 0.00 0.00 0.00 0.00 0.01 0.04 0.10 0.19 0.34 0.59 0.86 1.28 1.68 1.56 1.14 0.82 0.67 0.63 0.61 0.57 0.51 0.49 0.51 0.52 0.49 0.45 0.40 0.36 0.33 0.31 0.29 0.31 0.34 0.34 0.36 0.40 0.42 0.40 0.38", "r²SCAN, half a hole": "0.00 0.00 0.00 0.00 0.00 0.00 0.02 0.05 0.11 0.19 0.30 0.40 0.53 0.86 1.33 1.59 1.53 1.26 1.06 0.99 0.90 0.75 0.67 0.65 0.66 0.67 0.65 0.60 0.53 0.45 0.40 0.36 0.37 0.40 0.38 0.38 0.42 0.46 0.46 0.43 0.42", "LAK, whole hole": "0.00 0.00 0.00 0.00 0.00 0.00 0.01 0.04 0.10 0.20 0.39 0.64 0.92 1.34 1.64 1.44 1.04 0.77 0.64 0.59 0.57 0.55 0.48 0.46 0.49 0.50 0.47 0.42 0.38 0.34 0.32 0.30 0.29 0.31 0.36 0.37 0.37 0.39 0.39 0.38 0.36"}, "peaks_in_eV_(and_Mb)": {"r²SCAN, whole hole": "535.1 (1.71)", "r²SCAN, half a hole": "535.6 (1.60)", "LAK, whole hole": "535.0 (1.64)"}, "edge_eV": {"r²SCAN, whole hole": 532.74, "r²SCAN, half a hole": 532.79, "LAK, whole hole": 532.65}, "mean_energy_eV": {"r²SCAN, whole hole": 538.57, "r²SCAN, half a hole": 538.96, "LAK, whole hole": 538.52}}, "absorption_with_the_defect": {"cross-section_in_Mb_at_every_0.5_eV_from_528_eV": {"r²SCAN, whole hole": "0.00 0.00 0.00 0.00 0.00 0.00 0.00 0.01 0.06 0.15 0.31 0.63 1.15 1.54 1.63 1.45 1.12 0.92 0.84 0.71 0.54 0.48 0.49 0.46 0.41 0.38 0.36 0.37 0.36 0.34 0.32 0.32 0.35 0.35 0.33 0.33 0.34 0.36 0.36 0.35 0.35", "r²SCAN, half a hole": "0.00 0.00 0.00 0.00 0.00 0.00 0.00 0.02 0.08 0.16 0.28 0.49 0.80 1.10 1.36 1.52 1.50 1.37 1.28 1.06 0.86 0.78 0.68 0.61 0.55 0.52 0.52 0.50 0.45 0.40 0.38 0.41 0.41 0.39 0.38 0.39 0.40 0.40 0.38 0.37 0.38", "LAK, whole hole": "0.00 0.00 0.00 0.00 0.00 0.00 0.00 0.02 0.06 0.18 0.38 0.79 1.29 1.51 1.49 1.32 1.03 0.87 0.79 0.66 0.52 0.47 0.47 0.43 0.38 0.36 0.35 0.36 0.35 0.32 0.31 0.32 0.35 0.35 0.34 0.34 0.35 0.36 0.35 0.34 0.35"}, "peaks_in_eV_(and_Mb)": {"r²SCAN, whole hole": "534.9 (1.63)", "r²SCAN, half a hole": "535.7 (1.54)", "LAK, whole hole": "534.7 (1.52)"}, "edge_eV": {"r²SCAN, whole hole": 532.85, "r²SCAN, half a hole": 532.9, "LAK, whole hole": 532.72}, "mean_energy_eV": {"r²SCAN, whole hole": 538.34, "r²SCAN, half a hole": 538.7, "LAK, whole hole": 538.29}}, "change_from_the_perfect_film_eV": {"edge": {"r²SCAN, whole hole": 0.11, "r²SCAN, half a hole": 0.11, "LAK, whole hole": 0.06}, "mean energy": {"r²SCAN, whole hole": -0.23, "r²SCAN, half a hole": -0.26, "LAK, whole hole": -0.23}}, "run_times": ["r²SCAN ground state, with core levels and field gradients, in VASP, 2 runs (167 to 168 atoms): 681 to 864 s each on 16 vCPUs (AMD EPYC, Intel Xeon).", "r²SCAN single point with a core hole, and its absorption at that density, in VASP, 2 runs (167 to 168 atoms): 2,217 to 2,335 s each on 16 vCPUs (Intel Xeon).", "r²SCAN single point with half a core hole, and its absorption at that density, in VASP, 2 runs (167 to 168 atoms): 2,365 to 2,652 s each on 16 vCPUs (AMD EPYC, Intel Xeon).", "LAK single point with a core hole, and its absorption at that density, in VASP, 2 runs (167 to 168 atoms): 2,611 to 3,062 s each on 16 vCPUs (AMD EPYC, Intel Xeon).", "LAK ground state, with core levels and field gradients, in VASP, 2 runs (167 to 168 atoms): 753 to 988 s each on 16 vCPUs (AMD EPYC, Intel Xeon)."]}